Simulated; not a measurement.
{"formula": "AgAuTe4", "space_group": "P2/c", "property": "the electronic and static permittivities, Born charges and optical vibrations at Γ", "method": {"name": "the dielectric response, starting from the crystal as relaxed in HSE06", "program": "our DFT code", "as_run": ["Our DFT code calculated the response to a field and the vibrations at Γ by perturbation theory in HSE06, for the relaxed crystal. The force constants come from a coarser k-mesh than usual, on which soft polar vibrations come out too soft."], "in_general": "Perturbation theory gives the electronic permittivity and, except in most magnets, the Born charges. Where it can't take the ground state's functional, another stands in. Harmonic vibrations give the ions' part. Against measurements, r²SCAN's electronic permittivity was typically 5% off (HSE06's 2%), at worst 31% high or 66% low, and the top frequency 3%. Across 120 crystals, r²SCAN's static permittivity was typically 4% off below 20, and 21% above. Our DFT code gives the electrons' response and force constants. A repeat uses VASP. Our own scripts take slopes where runs give only forces or Berry phases, impose symmetry and sum rules, find the modes, and apply Gonze and Lee's formulas."}, "caution": "Some of these results are doubtful; see the notes after them.", "values": {"electronic_permittivity": null, "static_permittivity": null, "refractive_index": null, "birefringence": null, "lowest_optical_vibration_at_Γ_in_cm⁻¹": null, "highest_vibration_at_Γ_without_the_longitudinal_shift_in_cm⁻¹": null, "highest_vibration_at_Γ_with_the_longitudinal_shift_in_cm⁻¹": null}, "structure": {"cell": {"a": 9.018, "b": 4.657, "c": 10.143, "beta": 123.8}, "sites": [["Ag", "2e", 0, 0.0416, 0.25], ["Au", "2b", 0.5, 0.5, 0], ["Te", "4g", 0.2089, 0.4634, 0.2052], ["Te", "4g", 0.3061, 0.1176, 0.0423]], "relaxed_in": "HSE06", "starting_structure": "a measured one from the Crystallography Open Database"}, "notes_on_the_results": {"notes": ["Our DFT code calculated the response to a field and the vibrations at Γ by perturbation theory in HSE06, for the relaxed crystal. The force constants come from a coarser k-mesh than usual, on which soft polar vibrations come out too soft.", "This tool's values are printed only as calculated, and are too unsure to count as results. The response to a field didn't converge with the k-points of our usual mesh, and no finer one was run. It has a soft vibration that may be polar, which may need a finer k-mesh than is used for a cell of this size.", "Electronic permittivity ε∞, with the ions held: 11.71 along b, and from 14.99 to 18.61 in the plane of a and c, with a mean of 15.10. Well below the gap and above the vibrations, the mean gives a refractive index of 3.886, and the birefringence is 0.893.", "Born charges in e, as means over directions: Ag +1.34 (principal values +0.93, +1.10 and +2.00), Au −0.18 (principal values −1.09, −0.13 and +0.67), Te1 −0.19 (principal values −1.79, −0.64 and +1.87), Te2 −0.39 (principal values −0.96, −0.33 and +0.10).", "Static permittivity, with the ions free and the cell held: 13.2 along b, and from 16.5 to 22.8 in the plane of a and c, with a mean of 17.5. Of the 2.43 that the ions add to the mean, 1.21 comes from the vibration at 62 cm⁻¹ (kinetic energy 58% Te, 22% Au and 20% Ag) and 0.32 from that at 99 cm⁻¹ (80% Te and 15% Ag). The lowest vibration that adds 0.1 or more is at 53 cm⁻¹ (38% Ag, 34% Au and 28% Te), and adds 0.17. The polar vibrations' mean frequency, weighted by what each adds and taken over inverse squares, is 70 cm⁻¹.", "Optical vibrations at Γ, without the longitudinal shift, run from 41 to 180 cm⁻¹, and number 33. The lowest one's kinetic energy is 87% Te and 13% Ag, and the highest one's 53% Au and 47% Te. With the field that a long polar wave brings, the highest frequency in any direction is 180 cm⁻¹."], "on_the_method": {"caveats": ["This tool's values are printed only as calculated, and are too unsure to count as results. The response to a field didn't converge with the k-points of our usual mesh, and no finer one was run. It has a soft vibration that may be polar, which may need a finer k-mesh than is used for a cell of this size."]}}, "run_times": {"this_calculation": ["Our DFT code, HSE06 DFPT Γ-point phonons with their ground state (12 atoms, 12 k-points): 9.5 min on 16 vCPUs (Intel Xeon).", "Our DFT code, HSE06 single point (12 atoms, 32 k-points): 46 s on 16 vCPUs (Intel Xeon).", "Our DFT code, HSE06 DFPT permittivity and Born charges with their ground state (12 atoms, 32 k-points): 18 min on 32 vCPUs (AMD EPYC).", "Together these used 12 vCPU-hours."]}}